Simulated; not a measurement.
{"formula": "KBi2SbO6", "space_group": "R3", "property": "Bader charges", "method": {"name": "r²SCAN, with Bader's analysis of the density", "program": "our DFT code", "known_error": "In our tests on over 100 crystals, our DFT code's and VASP's mean charges of an element differed by 0.01 e in the median, and by about 0.3 e at most, in perchlorates, where our DFT code's match a calculation with all the electrons."}, "notes": ["A Bader charge is not an oxidation state: in a salt it's usually smaller, and in an alloy it also counts how the atoms share the space.", "Our own script averages the atoms' charges, and gives any maximum of the density on a bond between two like atoms of a non-metal or metalloid to those atoms.", "The values leave out spin–orbit coupling.", "The remaining notes are on the crystal's structure and ground state.", "With spin–orbit coupling a gap in r²SCAN is usually too narrow, so it needn't be nearer the real one than the gap without."], "structure": {"cell": {"a": 5.966, "c": 15.323}, "sites": [["K", "3a", 0, 0, 0], ["Bi", "3a", 0, 0, 0.2222], ["Bi", "3a", 0, 0, 0.7298], ["Sb", "3a", 0, 0, 0.5249], ["O", "9b", 0.0612, 0.363, 0.1284], ["O", "9b", 0.1006, 0.7039, 0.2823]], "relaxed_in": "r²SCAN", "starting_structure": "a calculated one from the Alexandria database"}, "values": {"mean_charges_e": {"K": 0.84, "Bi": 1.95, "Sb": 2.97, "O": -1.28}, "mean_basin_volumes_Å3": {"K": 17.6, "Bi": 19.6, "Sb": 9.6, "O": 15.2}}, "ground_state": {"method": "r²SCAN", "program": "our DFT code", "energy_above_hull_meV_per_atom": 80, "magnetic_order": "none"}, "notes_on_the_results": {"notes": ["The remaining notes are on the crystal's structure and ground state.", "Without spin–orbit coupling, a wide gap in r²SCAN of an oxide of Bi is typically within about 10% of the measured edge of absorption."]}, "run_times": {"this_property": ["Our DFT code, r²SCAN single point with Bader charges (10 atoms, 320 k-points): 32 s on 4 vCPUs (Intel Xeon)."]}}